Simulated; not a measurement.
{"formula": "ScInS2", "space_group": "R-3m", "property": "point defect", "of": {"defect": "In on Sc's site"}, "method": {"name": "DD-RSH-CAM supercell at one k-point, with the atoms held where r²SCAN left them after a search in PBEsol, and corrected for its size", "program": "VASP 6.6.1, with our DFT code for the band gap and the permittivities, and pydefect 0.10.1 for the correction"}, "notes": ["Charges from +2 to −2 were calculated, in a supercell of 48 atoms whose images lie 10.8 Å apart. There, at one mean-value k-point, away from Γ, VASP relaxed 16 defect structures with PBEsol, and then, with r²SCAN, the best at each charge that the defect held. A relaxation stops, often at its first step in the second functional, once it is predicted to gain under 4 meV more in the first or 8 meV in the second, and that gain is counted. One that runs out of steps may have up to 50 meV left. The size correction (after Kumagai and Oba) uses a static permittivity of 44 to 119 by axis.", "An electron that might trap itself beside it wasn't sought. Only the nearest neighbours are listed, so longer bonds may be left out."], "caution": "Some of these results are doubtful; see the notes after them.", "values": {"host_band_gap_eV": 0.88, "stable_charges": null, "transition_levels": null}, "structure": {"cell": {"a": 3.753, "c": 22.289}, "sites": [["Sc", "3a", 0, 0, 0], ["In", "3b", 0, 0, 0.5], ["S", "6c", 0, 0, 0.2691]], "relaxed_in": "r²SCAN", "starting_structure": "a calculated one from the Alexandria database"}, "ground_state": {"method": "r²SCAN", "program": "our DFT code", "energy_above_hull_meV_per_atom": 49, "magnetic_order": "none"}, "notes_on_the_results": {"notes": ["VASP then ran DD-RSH-CAM on one of the defect's structures and on the perfect cell, with the atoms held. Those are the states that were stable in r²SCAN or might become so, and the hybrid hasn't tested any other charge. The valence-band top is the perfect cell's highest level, moved by r²SCAN's step from its k-point to the true top, and the gap of 0.9 eV is DD-RSH-CAM's by our DFT code. DD-RSH-CAM's share of exact exchange falls from 100% at short range to 10% at long range, which is the inverse of the crystal's electronic permittivity, and is half way between at 0.4 Å.", "The study in r²SCAN has these doubts. A separate search, for the crystal's doping limits, found this defect lower, with a formation energy at the valence-band top of 1.98 eV at a charge of −2. So which charges are stable isn't settled, nor is any level or energy that this undercuts. The hybrid ran only on its structures, so a level beside a charge of −2 isn't settled here either.", "The defect seems to be neutral at every Fermi level, with no level found in the gap. No positive state was found to be stable in the gap. No negative state was found to be stable in the gap.", "Counting from the valence-band top, the study from r²SCAN's energies, in HSE06's gap of 0.8 eV, has no level in the gap.", "At a charge of 0, it has 6 S at 2.63 Å, where Sc had 6 S at 2.60 Å.", "The remaining notes are on the crystal's structure and ground state.", "Another structure of this formula, one built by analogy with a form of TlScS₂, in space group P6_3/mmc, lies 7 meV per atom below the crystal.", "At its size, the gap in r²SCAN is typically 20 to 40% too narrow, by our tests, and can be under half the real one."], "on_the_method": {"known_error": "This sort of defect wasn't checked systematically, but donors' levels deeper than 0.1 eV were 0.4 eV from measured ones on average, and anion vacancies' 0.2 eV."}}, "run_times": {"this_property": ["Our DFT code, r²SCAN DFPT permittivity and Born charges with their ground state (4 atoms, 196 k-points, further k-points of its own for the field's response): 33 s on 4 vCPUs (AMD EPYC).", "Our DFT code, RPA@r²SCAN dielectric matrix at one q-point with its ground state (4 atoms, 4 k-points, 814 empty bands, 150 eV screening cutoff): 10 s on 4 vCPUs (Intel Xeon).", "Our DFT code, DD-RSH-CAM single point (4 atoms, 196 k-points): 32 s on 16 vCPUs (Intel Xeon).", "Our DFT code, DD-RSH-CAM's screened stand-in single point with band energies (4 atoms, 196 k-points, bands at 2 k-points): 21 s on 16 vCPUs (AMD EPYC).", "Our DFT code, r²SCAN single point, 2 runs (4 atoms): 4 s (100 k-points) and 4 s (400 k-points) on 4 vCPUs (Intel Xeon).", "Our DFT code, HSE06 single point with band energies (4 atoms, 196 k-points, bands at 2 k-points): 23 s on 16 vCPUs (Intel Xeon).", "Our DFT code, r²SCAN single point with band energies (4 atoms, 256 k-points, bands at 4 k-points): 4 s on 4 vCPUs (Intel Xeon).", "Our DFT code, r²SCAN DFPT Γ-point phonons, permittivity and Born charges with their ground state (4 atoms, 196 k-points, further k-points of its own for the field's response): 45 s on 4 vCPUs (Intel Xeon).", "Our DFT code, r²SCAN DFPT Γ-point phonons with their ground state (4 atoms, 722 k-points): 26 s on 16 vCPUs (Intel Xeon).", "pydefect, finite-size charge corrections, 15 runs: 2 to 3 s each on 4 vCPUs, summing to 35 s.", "Its runs, timed or not, include those on the perfect crystal, and the semilocal search for the defect's structures."]}}